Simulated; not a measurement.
{"formula": "Ca2PtAl3", "space_group": "R-3m", "property": "electric field gradients and quadrupole couplings", "method": {"name": "r²SCAN", "program": "dft", "known_error": "These runs use's own PAW data, which differ from the ground state's."}, "notes": ["The gradients are for atoms at rest. Vzz is the tensor's principal value of largest size. A coupling is the size of eQVzz/h, for the isotope's tabulated quadrupole moment Q (Stone, IAEA, INDC(NDS)-0833, 2021).", "Spin–orbit coupling is left out, which can move the gradients at and beside Pt. In our tests it moved some heavy elements' by next to nothing, and Bi's in Bi₂Se₃ by over half.", "We haven't compared a gradient at Pt with measurement, so the known error doesn't cover it."], "caution": "Some of these results are doubtful; see the notes after them.", "structure": {"cell": {"a": 5.515, "c": 13.459}, "sites": [["Ca", "6c", 0, 0, 0.3733], ["Pt", "3a", 0, 0, 0], ["Al", "9d", 0.5, 0, 0.5]], "relaxed_in": "r²SCAN", "starting_structure": "a calculated one from the Alexandria database"}, "values": {"sites": {"Ca": {"Vzz_1e21_V_per_m2": 0.16, "asymmetry": 0.0, "isotope": "43Ca", "quadrupole_coupling_size_MHz": 0.159, "highest_NQR_line_MHz": 0.034}, "Pt": {"Vzz_1e21_V_per_m2": 0.84, "asymmetry": 0.0, "Vzz_axis": "along c"}, "Al": {"Vzz_1e21_V_per_m2": -0.92, "asymmetry": 0.63, "isotope": "27Al", "quadrupole_coupling_size_MHz": 3.27, "highest_NQR_line_MHz": 0.92}}}, "ground_state": {"method": "r²SCAN", "program": "dft", "energy_above_hull_meV_per_atom": 66, "magnetic_order": "none"}, "notes_on_the_results": {"notes": ["At Pt, a coarser mesh of k-points changes the gradient by 6%.", "By Löwdin's projections in the DFT code, Pt's d orbitals hold 9.05 electrons, and dxy + dx²−y² − (dxz + dyz)/2 − dz² is +0.08, with z along the axis of Vzz. These counts move charge from anions to cations, so they compare only between sites with like neighbours, and to about 0.03 electron. A positive imbalance makes Vzz more positive, but uneven p orbitals, which aren't counted, often outweigh it.", "The gradient at Pt is what is left of large parts that cancel.", "At Ca and Al, a coarser mesh of k-points may change the gradient by up to a quarter, or by 0.04 × 10²¹ V/m² where it is small.", "The remaining notes are on the crystal's structure and ground state.", "The crystal lies 66 meV per atom above another structure of this formula, one from Alexandria in space group P6_3/mmc."]}, "run_times": {"this_property": ["r²SCAN single point with electric field gradients (6 atoms, 15×15×15 k-mesh): 34 s on 4 vCPUs (Intel Xeon).", "r²SCAN single point with electric field gradients on a coarser k-mesh as a check (6 atoms, 12×12×12 k-mesh): 41 s on 4 vCPUs (Intel Xeon).", "r²SCAN single point (6 atoms, 9×9×9 k-mesh): 14 s on 4 vCPUs (Intel Xeon).", "Together these used 5.9 vCPU-minutes."]}}